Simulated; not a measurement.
{"formula": "PdPt2Zn4", "space_group": "I4/mmm", "property": "Bader charges", "method": {"name": "r²SCAN, with Bader's analysis of the density", "program": "our DFT code", "known_error": "In our tests on over 100 crystals, our DFT code's and VASP's mean charges of an element differed by 0.01 e in the median, and by about 0.3 e at most, in perchlorates, where our DFT code's match a calculation with all the electrons."}, "notes": ["A Bader charge is not an oxidation state: in a salt it's usually smaller, and in an alloy it also counts how the atoms share the space.", "Our own script averages the atoms' charges, and gives any maximum of the density on a bond between two like atoms of a non-metal or metalloid to those atoms.", "Electrons between the atoms, as in an electride, count as an atom's unless the density has a maximum there.", "The values leave out spin–orbit coupling."], "structure": {"cell": {"a": 6.17, "c": 5.679}, "sites": [["Pd", "2a", 0, 0, 0], ["Pt", "4c", 0, 0.5, 0], ["Zn", "8f", 0.25, 0.25, 0.25]], "relaxed_in": "r²SCAN", "starting_structure": "a calculated one from the Alexandria database"}, "values": {"mean_charges_e": {"Pd": -0.44, "Pt": -0.87, "Zn": 0.54}, "mean_basin_volumes_Å3": {"Pd": 18.1, "Pt": 20.1, "Zn": 12.4}}, "ground_state": {"method": "r²SCAN", "program": "our DFT code", "energy_above_hull_meV_per_atom": 40, "magnetic_order": "none"}, "run_times": {"this_property": ["Our DFT code, r²SCAN single point with Bader charges (7 atoms, 768 k-points): 19 s on 4 vCPUs (AMD EPYC)."]}}